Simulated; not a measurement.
{"formula": "Na3U4O12", "space_group": "R-3", "property": "electric field gradients and quadrupole couplings", "method": {"name": "r²SCAN+U (U = 1 eV on uranium)", "program": "dft", "known_error": "In our tests on 74 crystals, none a known magnet or with a U, 83 quadrupole couplings lay typically 10% from the measured ones, but small ones can be far off, and in four salts with nearly degenerate d orbitals Fe's Mössbauer splittings were mostly 1.6 to 3 times too large."}, "notes": ["The gradients are for atoms at rest. Vzz is the tensor's principal value of largest size. A coupling is the size of eQVzz/h, for the isotope's tabulated quadrupole moment Q (Stone, IAEA, INDC(NDS)-0833, 2021). A site's number counts its element's sites in the structure's order.", "Spin–orbit coupling is left out, which can move the gradients at and beside U. In our tests it moved some heavy elements' by next to nothing, and Bi's in Bi₂Se₃ by over half.", "The gradients are those of the magnetic state, whose order, uneven filling of the orbitals or slight distortion can give a site a gradient or an asymmetry that the structure's symmetry forbids. Where it makes a site's atoms differ, the largest is given. An NQR line leaves out the hyperfine field of that order, which would split it.", "The remaining notes are on the crystal's structure and ground state.", "The ground state's moments on uranium are the spins alone, without the orbital moments that spin–orbit coupling brings. The real moments on uranium, and their order, may be quite different, or they may vanish.", "In our tests on UO₂, CeO₂ and CeF₃, the gap in r²SCAN+U was about 1 to 3 eV too narrow (against the measured gaps in Chen and Kaltsoyannis, J. Phys. Chem. C 126, 11426, 2022; Lukens et al., Chemical Science, 2023; and Itoh et al., Journal of Luminescence, 2009).", "With spin–orbit coupling a gap in r²SCAN+U is usually too narrow, so it needn't be nearer the real one than the gap without.", "r²SCAN+U can choose the wrong magnetic order, or give one to a crystal that really has none.", "With a U, an order of the f orbitals can distort a crystal far more than it really does."], "caution": "The crystal's structure or ground state is in some doubt; see the notes after the results.", "structure": {"cell": {"a": 11.681, "c": 7.191}, "sites": [["Na", "9d", 0.5, 0, 0.5], ["U", "3a", 0, 0, 0], ["U", "9e", 0.5, 0, 0], ["O", "18f", 0.0306, 0.2682, 0.5598], ["O", "18f", 0.0354, 0.1629, 0.1604]], "relaxed_in": "r²SCAN+U (U = 1 eV on uranium)", "starting_structure": "a calculated one from the Alexandria database"}, "values": {"sites": {"Na": {"Vzz_1e21_V_per_m2": 1.93, "asymmetry": 0.13, "Vzz_axis": "at 90° to its shortest bond (to O)", "isotope": "23Na", "quadrupole_coupling_size_MHz": 4.84, "highest_NQR_line_MHz": 2.43}, "U1": {"Vzz_1e21_V_per_m2": null}, "U2": {"Vzz_1e21_V_per_m2": null}, "O1": {"Vzz_1e21_V_per_m2": 1.7, "asymmetry": 0.27, "isotope": "17O", "quadrupole_coupling_size_MHz": 1.05, "highest_NQR_line_MHz": 0.311}, "O2": {"Vzz_1e21_V_per_m2": 2.45, "asymmetry": 0.17, "isotope": "17O", "quadrupole_coupling_size_MHz": 1.52, "highest_NQR_line_MHz": 0.452}}}, "ground_state": {"method": "r²SCAN+U", "program": "dft", "energy_above_hull_meV_per_atom": 11, "magnetic_order": "antiferromagnetic"}, "notes_on_the_results": {"notes": ["In 10²¹ V/m², Vzz comes out as +14.9 (asymmetry 0.01) at U1 and +18.6 (asymmetry 0.34) at U2. That isn't given as a value, since the f shell may be partly filled, and this calculation can't be relied on for which of its orbitals are filled.", "Among the atoms of Na, Vzz lies along 3 different directions.", "The remaining notes are on the crystal's structure and ground state.", "The crystal's relaxation began in space group Im-3 with 19 atoms in the primitive cell, and didn't keep that symmetry.", "The electrons with a U may settle in several states, and this is the lowest that a search found in this cell.", "The ground state's band edges weren't searched for again with spin–orbit coupling, so its gap with that may be too wide."]}, "run_times": {"this_property": ["r²SCAN+U single point with electric field gradients (38 atoms, 90 k-points, spin-polarised): 1.8 min on 16 vCPUs (AMD EPYC)."]}}